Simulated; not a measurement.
{"formula": "K2Hg3Sn2S8", "space_group": "Aea2", "property": "band gap", "method": {"name": "HSE06, without phonons or spin–orbit coupling, but for the values that name the coupling", "program": "dft", "known_error": "In our tests on 150 semiconductors to which it gave 1 to 4 eV, HSE06 missed the measured gap by 0.3 eV on average, and was up to about 1 eV too narrow in ionic ones."}, "notes": ["The change that spin–orbit coupling makes to the gap is from HSE06 made self-consistent with it.", "Coordinates of k are in the reciprocal axes of the conventional cell."], "values": {"band_gap_eV": 2.14, "gap_type": "indirect", "valence_top_at": "zone-boundary point k = (0, 1, 0)", "conduction_bottom_at": "Γ", "least_direct_gap_eV": 2.89, "least_direct_gap_at": "Γ", "band_gap_with_spin_orbit_eV": 2.13, "least_direct_gap_with_spin_orbit_eV": 2.89}, "measured": ["The measured optical gap is 2.4 eV, at an unstated temperature, taken here to be of the form with space group Aea2 (quoted by Reshak and Azam, Optical Materials, 2014).", "A measured optical gap includes the effect of vibrations, which usually narrow it, by as much as 1 eV in the widest gaps. The exciton's binding lowers it too, and only some calculations include that. It can lie above a calculated one where the gap is indirect or forbidden, or where it is read from a Tauc plot, which depends on the kind of transition that is assumed.", "Measured: band gap 2.4 eV (α, orthorhombic).", "Measured: band gap 2.39 eV (α, orthorhombic)."], "structure": {"cell": {"a": 19.596, "b": 9.959, "c": 8.32}, "sites": [["K", "8b", 0.1203, 0.213, 0], ["Hg", "4a", 0, 0, 0.3497], ["Hg", "8b", 0.2448, 0.4648, 0.1837], ["Sn", "8b", 0.1315, 0.2188, 0.5017], ["S", "8b", 0.0275, 0.2308, 0.3432], ["S", "8b", 0.124, 0.0163, 0.6608], ["S", "8b", 0.1331, 0.4212, 0.6614], ["S", "8b", 0.2308, 0.2158, 0.343]], "relaxed_in": "r²SCAN+rVV10", "starting_structure": "a measured one from the Crystallography Open Database"}, "ground_state": {"method": "r²SCAN+rVV10", "program": "dft", "energy_above_hull_meV_per_atom": 1, "band_gap_eV": 1.55, "band_gap_with_spin_orbit_eV": 1.54, "magnetic_order": "none"}, "run_times": {"this_property": ["HSE06 single point with band energies (30 atoms, 16 k-points, bands at 4 k-points): 1.8 min on 32 vCPUs (Intel Xeon).", "HSE06 single point with band energies (30 atoms, 9 k-points, bands at 1 k-point): 28 s on 32 vCPUs (AMD EPYC).", "HSE06+SOC single point with band energies (30 atoms, 9 k-points, bands at 1 k-point): 2.6 min on 32 vCPUs (AMD EPYC).", "Together these used 2.6 vCPU-hours."]}}